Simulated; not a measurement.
{"material": "amorphous SiO₂/largely crystalline HfO₂ with an oxide layer of 50% Ag and 50% V", "family": "dipole layers between amorphous silica and largely crystalline hafnia", "design": {"dopant": "Ag", "codopant": "V", "share": 50}, "added_cations_1e14_per_cm2": {"Ag": 3.63, "V": 3.63}, "method": "Learned potentials made this structure. NEP89 quenched the two films, and PET-MAD relaxed them, and then, with every mass set to 25 u, melted the middle of the stack at 5000 K, held it at 3200 K for 4.5 ps, cooled it to 1400 K in 9 ps and then to 100 K, and relaxed it. r²SCAN at 500 eV (PAW, Γ point, dipole correction) then relaxed it for up to 12 steps, towards 0.12 eV/Å. Atoms tagged 0 stayed where the potentials put them, and those tagged 2 moved as one body. The undoped stacks' and crystalline oxides' values were calculated beforehand in the DFT code, with the same PAW files. A threshold shift is the vacuum step of a blank, which is the same stack with a layer of HfO₂, less this stack's.", "check_against_measurements": "This method missed its check: for six elements, differences between mean shifts were 0.32 V off, where 0.25 was allowed and predicting no change gives 0.44. That supports a large change's direction, and not its size. The other quantities are unchecked. No measured shift was compared for Ag. No measured shift was compared for V.", "limits": "There is no silicon channel, gate metal or fixed charge, and the layer was put at the interface by hand. The potentials have no explicit long-range electrostatics. PET-MAD's energies favour large dipoles more than r²SCAN's do, so it probably exaggerates differences between layers. The slab's free faces can set its gap. The melt's height is fixed by an assumed volume for each oxide, which the added thickness mostly repeats.", "note": "This is one small glass. Its step scatters from glass to glass by 0.6 to 1.2 V, depending on the layer, so only the mean of many is a prediction. A state's shares are as the DFT code divides it among the atoms, and another division would give other shares.", "zero_of_the_shifts": "The blank only adds HfO₂ to HfO₂, which should shift nothing, yet its vacuum step lies 0.26 ± 0.05 V from that of the stack with no layer, for an unknown cause. So the zero of these shifts is unsure by about that much, and those from the blank were mostly more negative than the measured ones.", "threshold_shift_of_all_cells_V": {"mean": -0.588, "standard_error": 0.077, "cells": 123, "mean_from_the_stack_with_no_layer": -0.32}, "r2SCAN": {"vacuum_step_hafnia_less_silica_eV": -1.187, "slab_gap_eV": 1.618, "highest_filled_state_shares": {"Si": 0.01, "O": 0.44, "Hf": 0.03, "Ag": 0.52, "V": 0.01}, "lowest_empty_state_shares": {"Si": 0.0, "O": 0.25, "Hf": 0.02, "Ag": 0.01, "V": 0.71}, "threshold_shift_V": -1.215, "largest_force_left_eV_per_angstrom": 0.106, "dopants": {"Ag": {"effective_coordination_number": 3.39, "oxygen_bond_angstrom": 2.317, "share_of_its_oxygens_on_Si": 0.36, "share_of_its_oxygens_on_Hf": 0.57}, "V": {"effective_coordination_number": 3.68, "oxygen_bond_angstrom": 1.705, "share_of_its_oxygens_on_Si": 0.27, "share_of_its_oxygens_on_Hf": 0.47}}, "Si_O_Si_bridges": 45, "oxygens_on_one_Si": 6, "O_O_bonds": 0}, "structure_from_the_learned_potentials": {"cell_angstrom": [10.5, 10.5, 29.0], "elements": "Si O O O O O Si Si Si O O Si O O O O Si O Si O O Si Si O O O Si O O Si O O Si Si O Si O Si O O Si Si Si O O O O O Si O O O O O O O O O Si O O O Si O Si O Si O O O Si O Hf Hf Hf O O O O O O O O O O O O Hf Hf Hf O O Hf Hf Hf O Hf Hf O Hf Hf O O O O O Hf O O O Hf Hf O Hf O O O Hf O Hf O O O O O O O O Hf O O O O O O Hf Hf Hf O Hf O O O O O Ag Ag O V V O O O Ag O V O O O O Ag O V O", "tags": "11100010111010010101100000010100011110001100100101010010101101101001010122221122211221111112112221212121112211112111221221111222221221212221112211111111111111111111", "positions_angstrom": [[9.894, 6.536, 10.846], [9.051, 5.616, 9.794], [8.039, 9.737, 9.523], [1.648, 9.165, 5.553], [3.771, 7.743, 5.175], [7.476, 1.032, 5.816], [4.899, 1.824, 12.886], [8.667, 5.42, 8.23], [5.186, 7.302, 13.514], [0.938, 3.946, 11.719], [5.858, 4.08, 10.796], [5.131, 8.196, 5.962], [2.405, 6.291, 16.641], [7.151, 5.95, 8.11], [3.136, 3.356, 7.119], [8.538, 1.284, 14.35], [9.757, 3.975, 6.207], [9.509, 5.61, 12.203], [4.71, 3.02, 7.091], [4.448, 2.024, 11.296], [1.905, 4.307, 9.288], [0.182, 9.459, 6.169], [2.316, 7.725, 5.872], [6.136, 0.165, 7.839], [9.752, 8.157, 5.832], [8.655, 4.036, 7.396], [6.038, 0.501, 6.279], [5.592, 9.459, 10.189], [9.465, 2.635, 5.402], [1.849, 4.938, 10.773], [4.958, 1.707, 6.153], [1.26, 6.576, 5.452], [10.224, 6.617, 6.017], [4.876, 8.127, 10.731], [3.401, 5.168, 11.205], [5.51, 2.585, 10.191], [5.286, 5.76, 12.939], [5.891, 5.716, 7.121], [1.317, 1.88, 8.42], [0.708, 3.971, 6.924], [6.594, 10.454, 9.372], [5.026, 5.359, 11.363], [0.189, 0.71, 8.579], [9.818, 6.382, 7.588], [6.532, 1.727, 12.807], [0.458, 9.828, 7.745], [9.933, 0.17, 5.454], [6.664, 1.431, 10.07], [9.016, 1.282, 6.17], [1.009, 0.017, 17.687], [6.062, 6.858, 5.947], [8.96, 2.8, 12.15], [9.345, 1.273, 7.79], [4.539, 5.926, 8.012], [3.563, 7.831, 9.805], [2.402, 7.455, 7.482], [9.532, 8.144, 10.985], [9.585, 5.311, 5.279], [10.005, 4.007, 12.506], [5.646, 6.679, 10.595], [4.741, 8.423, 7.533], [6.572, 7.814, 14.149], [9.167, 9.77, 10.693], [5.104, 2.772, 8.635], [8.163, 1.475, 12.816], [5.697, 9.625, 5.456], [1.774, 3.389, 7.989], [0.998, 6.338, 10.672], [5.662, 4.224, 6.521], [4.129, 7.426, 14.751], [3.788, 7.325, 8.289], [8.593, 0.101, 11.974], [4.546, 4.562, 23.385], [8.046, 9.815, 23.403], [6.296, 1.898, 22.288], [8.046, 0.783, 22.01], [2.696, 7.456, 20.048], [7.912, 10.123, 17.941], [6.298, 8.521, 23.772], [4.547, 3.31, 21.8], [8.05, 8.564, 21.818], [7.744, 2.24, 17.958], [4.469, 10.153, 18.028], [6.294, 5.71, 23.817], [6.293, 0.464, 23.824], [1.658, 2.69, 17.988], [6.292, 2.054, 20.12], [3.011, 6.075, 18.563], [4.414, 8.89, 19.649], [6.372, 6.112, 18.698], [6.412, 7.368, 20.204], [4.546, 0.782, 22.003], [9.762, 6.24, 18.195], [1.226, 3.498, 19.686], [4.546, 9.817, 23.4], [1.046, 0.784, 22.004], [1.046, 4.564, 23.39], [7.976, 3.275, 19.636], [4.548, 8.562, 21.816], [6.182, 0.799, 18.316], [8.044, 4.562, 23.388], [9.584, 9.757, 15.913], [2.796, 0.467, 23.821], [9.733, 9.976, 19.969], [7.932, 7.422, 18.037], [2.963, 1.043, 16.092], [2.798, 7.152, 22.297], [9.792, 3.27, 23.763], [9.854, 2.682, 20.066], [1.637, 6.414, 14.033], [4.625, 3.468, 19.688], [0.835, 8.946, 19.777], [9.799, 8.523, 23.773], [8.048, 8.894, 19.618], [9.966, 2.486, 16.323], [2.595, 9.987, 19.672], [8.047, 6.038, 22.005], [9.795, 1.901, 22.292], [4.652, 7.377, 18.331], [9.798, 7.154, 22.298], [2.798, 5.711, 23.818], [6.235, 9.872, 19.861], [9.771, 7.36, 20.07], [0.906, 5.374, 18.928], [2.857, 2.112, 20.152], [2.797, 3.271, 23.756], [1.041, 3.31, 21.806], [9.797, 0.466, 23.825], [2.796, 1.9, 22.286], [8.046, 3.311, 21.803], [4.72, 4.909, 18.034], [9.796, 5.711, 23.818], [1.048, 6.035, 22.004], [1.715, 8.802, 15.469], [1.046, 8.561, 21.816], [8.42, 1.036, 16.326], [1.046, 9.817, 23.399], [6.297, 7.153, 22.296], [6.295, 3.269, 23.757], [2.842, 1.067, 18.216], [8.269, 4.975, 18.572], [4.057, 0.614, 13.571], [4.547, 6.036, 21.999], [2.796, 8.523, 23.77], [10.4, 0.178, 10.09], [7.23, 8.482, 16.136], [8.18, 6.674, 13.483], [3.014, 4.653, 19.974], [0.533, 9.331, 16.623], [2.436, 7.171, 15.18], [4.596, 8.261, 12.321], [10.286, 5.245, 16.488], [1.469, 1.341, 13.819], [4.995, 9.948, 15.304], [0.39, 8.035, 17.826], [2.795, 1.797, 14.566], [6.299, 4.603, 20.021], [10.099, 4.017, 14.105], [1.959, 3.464, 15.34], [6.45, 0.868, 16.235], [4.481, 3.729, 16.043], [4.234, 2.989, 13.861], [0.307, 3.781, 15.687], [4.591, 2.21, 18.112]]}, "structure_after_r2SCAN": {"cell_angstrom": [10.5, 10.5, 29.0], "elements": "Si O O O O O Si Si Si O O Si O O O O Si O Si O O Si Si O O O Si O O Si O O Si Si O Si O Si O O Si Si Si O O O O O Si O O O O O O O O O Si O O O Si O Si O Si O O O Si O Hf Hf Hf O O O O O O O O O O O O Hf Hf Hf O O Hf Hf Hf O Hf Hf O Hf Hf O O O O O Hf O O O Hf Hf O Hf O O O Hf O Hf O O O O O O O O Hf O O O O O O Hf Hf Hf O Hf O O O O O Ag Ag O V V O O O Ag O V O O O O Ag O V O", "tags": "11100010111010010101100000010100011110001100100101010010101101101001010122221122211221111112112221212121112211112111221221111222221221212221112211111111111111111111", "positions_angstrom": [[9.991, 6.463, 10.824], [9.105, 5.57, 9.784], [8.097, 9.67, 9.47], [1.648, 9.165, 5.553], [3.771, 7.743, 5.175], [7.476, 1.032, 5.816], [5.116, 1.767, 12.843], [8.667, 5.42, 8.23], [5.422, 7.236, 13.444], [1.106, 3.863, 11.645], [6.002, 4.065, 10.718], [5.131, 8.196, 5.962], [2.746, 6.034, 16.554], [7.151, 5.95, 8.11], [3.136, 3.356, 7.119], [8.811, 1.198, 14.272], [9.757, 3.975, 6.207], [9.668, 5.49, 12.169], [4.71, 3.02, 7.091], [4.619, 1.992, 11.279], [1.996, 4.34, 9.242], [0.182, 9.459, 6.169], [2.316, 7.725, 5.872], [6.136, 0.165, 7.839], [9.752, 8.157, 5.832], [8.655, 4.036, 7.396], [6.038, 0.501, 6.279], [5.656, 9.457, 10.173], [9.465, 2.635, 5.402], [1.981, 4.914, 10.746], [4.958, 1.707, 6.153], [1.26, 6.576, 5.452], [10.224, 6.617, 6.017], [4.954, 8.11, 10.698], [3.534, 5.131, 11.171], [5.629, 2.569, 10.146], [5.51, 5.707, 12.849], [5.891, 5.716, 7.121], [1.317, 1.88, 8.42], [0.708, 3.971, 6.924], [6.666, 10.431, 9.345], [5.165, 5.335, 11.286], [0.189, 0.71, 8.579], [9.818, 6.382, 7.588], [6.74, 1.71, 12.778], [0.458, 9.828, 7.745], [9.933, 0.17, 5.454], [6.791, 1.426, 9.998], [9.016, 1.282, 6.17], [1.334, -0.222, 17.59], [6.062, 6.858, 5.947], [9.141, 2.7, 12.055], [9.345, 1.273, 7.79], [4.539, 5.926, 8.012], [3.608, 7.832, 9.811], [2.402, 7.455, 7.482], [9.607, 8.068, 10.943], [9.585, 5.311, 5.279], [10.186, 3.892, 12.442], [5.726, 6.671, 10.503], [4.741, 8.423, 7.533], [6.821, 7.786, 14.009], [9.226, 9.688, 10.648], [5.104, 2.772, 8.635], [8.351, 1.397, 12.765], [5.697, 9.625, 5.456], [1.774, 3.389, 7.989], [1.098, 6.296, 10.662], [5.662, 4.224, 6.521], [4.429, 7.295, 14.737], [3.788, 7.325, 8.289], [8.655, -0.008, 11.935], [4.922, 4.283, 23.28], [8.422, 9.536, 23.298], [6.672, 1.619, 22.183], [8.422, 0.504, 21.906], [3.053, 7.192, 19.939], [8.291, 9.879, 17.864], [6.673, 8.241, 23.667], [4.923, 3.03, 21.695], [8.426, 8.285, 21.713], [8.069, 1.996, 17.843], [4.812, 9.874, 17.922], [6.67, 5.431, 23.713], [6.668, 0.185, 23.719], [2.018, 2.436, 17.895], [6.665, 1.776, 20.017], [3.377, 5.798, 18.475], [4.755, 8.621, 19.545], [6.75, 5.834, 18.604], [6.813, 7.083, 20.104], [4.922, 0.503, 21.898], [10.125, 5.988, 18.114], [1.586, 3.238, 19.587], [4.921, 9.538, 23.295], [1.421, 0.504, 21.899], [1.422, 4.285, 23.285], [8.347, 3.0, 19.531], [4.924, 8.283, 21.712], [6.531, 0.519, 18.222], [8.42, 4.283, 23.284], [9.893, 9.552, 15.778], [3.172, 0.187, 23.716], [10.095, 9.697, 19.891], [8.287, 7.157, 17.928], [3.255, 0.794, 16.007], [3.173, 6.873, 22.192], [10.168, 2.991, 23.658], [10.221, 2.406, 19.958], [2.021, 6.135, 13.927], [4.993, 3.188, 19.584], [1.19, 8.675, 19.678], [10.175, 8.244, 23.669], [8.404, 8.622, 19.525], [10.294, 2.277, 16.252], [2.943, 9.719, 19.568], [8.422, 5.759, 21.9], [10.171, 1.622, 22.187], [5.022, 7.097, 18.259], [10.173, 6.874, 22.193], [3.174, 5.432, 23.713], [6.584, 9.587, 19.755], [10.142, 7.086, 19.974], [1.264, 5.107, 18.831], [3.221, 1.84, 20.051], [3.173, 2.992, 23.651], [1.417, 3.031, 21.701], [10.173, 0.187, 23.72], [3.172, 1.62, 22.182], [8.421, 3.032, 21.698], [5.079, 4.635, 17.933], [10.172, 5.432, 23.713], [1.423, 5.756, 21.899], [1.979, 8.537, 15.366], [1.422, 8.282, 21.711], [8.751, 0.819, 16.229], [1.422, 9.538, 23.294], [6.672, 6.874, 22.192], [6.671, 2.989, 23.652], [3.188, 0.81, 18.131], [8.657, 4.711, 18.509], [4.33, 0.508, 13.495], [4.923, 5.756, 21.894], [3.172, 8.244, 23.665], [10.432, 0.147, 10.076], [7.534, 8.312, 16.062], [8.409, 6.572, 13.475], [3.387, 4.384, 19.878], [0.825, 9.114, 16.519], [2.741, 6.927, 15.102], [4.743, 8.197, 12.302], [10.63, 5.049, 16.38], [1.698, 1.109, 13.798], [5.232, 9.732, 15.266], [0.678, 7.809, 17.702], [3.035, 1.582, 14.511], [6.66, 4.328, 19.916], [10.35, 3.837, 14.028], [2.252, 3.247, 15.271], [6.79, 0.569, 16.141], [4.752, 3.586, 15.934], [4.422, 2.891, 13.819], [0.603, 3.576, 15.589], [4.943, 1.929, 18.015]]}, "run_times": ["melt and quench of 2 cells with the learned potential PET-MAD, 64 runs (164 atoms): 2,254 to 5,257 s each on 4 vCPUs (AMD EPYC, Intel Xeon).", "r²SCAN relaxation, 126 runs (164 atoms): 85 to 1,202 s each on 16 vCPUs (AMD EPYC, Intel Xeon).", "HSE06 single point, 4 runs (164 atoms): 884 to 1,703 s each on 16 vCPUs (Intel Xeon)."]}